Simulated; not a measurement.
{"formula": "Zn2InSbO6", "space_group": "R3", "property": "Seebeck coefficient against doping and temperature", "of": {"carriers": "electrons"}, "method": {"name": "Boltzmann equation at a constant relaxation time, on HSE06's bands with spin–orbit coupling, as our own script fitted them to its levels and r²SCAN's", "program": "The DFT code and BoltzTraP2 26.3.1", "known_error": "In our only tests with gaps over 1 eV in r²SCAN, on three oxides and TiCoSb, whose gaps reach 2.2 eV, it fell short of all 14 measured coefficients, typically by a third."}, "notes": ["BoltzTraP2 interpolated the bands from 173 k-points that symmetry leaves distinct, and misses further points near the edges by about 2 meV.", "Each mass is that of one parabolic band with as many electrons and the same conductivity or Seebeck coefficient.", "The values without an axis are for grains of all orientations side by side.", "While one sign of carrier conducts, the coefficient depends on how the relaxation time changes with energy, and not on its length. The second set of values has scattering in proportion to the density of states, which in doped crystals missed measurements by more, nearly always falling short, and sometimes had the wrong sign.", "The highest power factor is sought among the dopings of 10¹⁷ to 10²¹ per cm³ that give the coefficient the carriers' own sign, and leave the Fermi level within 0.5 eV of the gap.", "Doping only moves the Fermi level in the static crystal's bands, which is crude at 10²¹ per cm³. Phonon drag and polarons are left out, and whether the crystal can be so doped or so heated isn't calculated.", "The remaining notes are on the crystal's structure and ground state.", "The gap of an oxide of Zn, Cd, In or tetravalent Sn in r²SCAN is often half the real one."], "caution": "Some of these results are doubtful; see the notes after them.", "structure": {"cell": {"a": 5.281, "c": 14.074}, "sites": [["Zn", "3a", 0, 0, 0], ["Zn", "3a", 0, 0, 0.4951], ["In", "3a", 0, 0, 0.218], ["Sb", "3a", 0, 0, 0.7113], ["O", "9b", 0.0022, 0.7089, 0.6197], ["O", "9b", 0.0271, 0.339, 0.7808]], "relaxed_in": "r²SCAN", "starting_structure": "a calculated one, made by putting other elements into a structure from the Materials Project or the Crystallography Open Database and relaxing it with the learned potential PET-OMat"}, "values": {"net_doping_per_cm3": [1e+18, 1e+19, 1e+20, 1e+21], "seebeck_coefficient_microvolt_per_K": {"300 K": [-314, -136, -36, null], "600 K": [-403, -212, -70, null], "900 K": [-456, -262, -100, null]}, "seebeck_coefficient_with_scattering_by_density_of_states_microvolt_per_K": {"300 K": [-266, -100, -19, null], "600 K": [-354, -168, -40, null], "900 K": [-405, -214, -62, null]}, "seebeck_coefficient_by_axis_microvolt_per_K": {"a": {"300 K": [-314, -136, -36, null], "600 K": [-403, -212, -70, null], "900 K": [-456, -263, -100, null]}, "c": {"300 K": [-313, -135, -35, null], "600 K": [-402, -212, -69, null], "900 K": [-456, -262, -100, null]}}, "conductivity_over_relaxation_time_1e18_per_ohm_m_s": {"300 K": [0.11, 1.1, 10, null], "600 K": [0.11, 1.1, 9.9, null], "900 K": [0.11, 1.0, 9.7, null]}, "conductivity_over_relaxation_time_by_axis_1e18_per_ohm_m_s": {"a": {"300 K": [0.11, 1.1, 10, null], "600 K": [0.11, 1.1, 9.9, null], "900 K": [0.11, 1.1, 9.7, null]}, "c": {"300 K": [0.11, 1.1, 9.9, null], "600 K": [0.11, 1.1, 9.8, null], "900 K": [0.11, 1.0, 9.7, null]}}, "fermi_level_above_the_conduction_band_bottom_eV": {"300 K": [-0.03, 0.06, 0.3, null], "600 K": [-0.11, 0.03, 0.29, null], "900 K": [-0.22, -0.02, 0.28, null]}, "conductivity_mass_in_electron_masses": {"300 K": [0.25, 0.25, 0.28, null], "600 K": [0.26, 0.26, 0.29, null], "900 K": [0.27, 0.27, 0.29, null]}, "seebeck_mass_in_electron_masses": {"300 K": [0.24, 0.25, 0.26, null], "600 K": [0.25, 0.25, 0.26, null], "900 K": [0.25, 0.25, 0.26, null]}, "highest_power_factor_over_relaxation_time_1e10_W_per_m_K2_s": {"300 K": 2.0, "600 K": 5.6, "900 K": 10}, "doping_at_that_power_factor_per_cm3": {"300 K": 1e+19, "600 K": 3e+19, "900 K": 6e+19}, "seebeck_coefficient_at_that_power_factor_microvolt_per_K": {"300 K": -130, "600 K": -135, "900 K": -134}, "gap_of_these_bands_eV": 3.08}, "ground_state": {"method": "r²SCAN", "program": "dft", "energy_above_hull_meV_per_atom": 13, "magnetic_order": "none"}, "notes_on_the_results": {"notes": ["The bands are r²SCAN's, corrected by a fit to HSE06's own levels at 42 k-points. Near the edges the fit misses a point that is left out of it by about 5 meV, on average.", "The bands have a gap of 3.08 eV, against a gap of 1.92 eV in r²SCAN with spin–orbit coupling.", "Within 0.3 eV of their bottom, the conduction bands have minima at Γ (one valley).", "A null Seebeck coefficient at one doping is where the Fermi level would lie over 0.5 eV beyond the gap, which wasn't calculated."]}, "run_times": {"this_property": ["r²SCAN+SOC single point with band energies, 5 runs (10 atoms, 98 k-points): from 11 s (bands at 26 k-points) to 22 s (bands at 91 k-points) on 16 vCPUs (Intel Xeon), summing to 84 s.", "Gaussian-process model of a hybrid's correction to the bands, 3 runs: 1 to 2 s each on 4 vCPUs (AMD EPYC), summing to 4 s.", "HSE06+SOC single point with band energies, 2 runs (10 atoms, 50 k-points, light settings): 2.9 min (bands at 14 k-points) and 3.9 min (bands at 18 k-points) on 16 vCPUs (Intel Xeon).", "BoltzTraP2, band interpolation and Boltzmann transport (10 atoms, 20 bands, 173 irreducible k-points): 12 s on 4 vCPUs (AMD EPYC).", "BoltzTraP2, band interpolation and search for valleys (10 atoms, 20 bands, 173 irreducible k-points): 4 s on 4 vCPUs (AMD EPYC).", "Together these used 2.2 vCPU-hours."]}}